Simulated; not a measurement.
{"formula": "Ba5Bi3", "space_group": "P6_3/mcm", "property": "band gap and magnetic moments under pressure", "method": {"name": "r²SCAN+rVV10, from cells of slightly less and more volume with the shape and atoms relaxed, at 0 K", "program": "dft", "known_error": "In our tests of r²SCAN on nine mostly stiff crystals without moments, the gap's dE/d ln V was on average 1.0 eV from the measured one and its dE/dP 7 meV per GPa, though a soft crystal's error per GPa can be many times that, and those tests say nothing of a magnet's slopes."}, "notes": ["The remaining notes are on the crystal's structure and ground state.", "Without spin–orbit coupling, the gap in r²SCAN+rVV10 of a compound of Pb, Bi or Po can be far wider than the real one, as it is in PbTe and Bi₂Te₃.", "With spin–orbit coupling a gap in r²SCAN+rVV10 is usually too narrow, so it needn't be nearer the real one than the gap without.", "r²SCAN+rVV10 can choose the wrong magnetic order, or give one to a crystal that really has none."], "caution": "Some of these results are doubtful; see the notes after them.", "structure": {"cell": {"a": 10.195, "c": 7.842}, "sites": [["Ba", "4d", "1/3", "2/3", 0], ["Ba", "6g", 0.2544, 0, 0.25], ["Bi", "6g", 0.6092, 0, 0.25]], "relaxed_in": "r²SCAN+rVV10", "starting_structure": "a calculated one from the Materials Project"}, "values": {"gap_slope_with_pressure_meV_per_GPa": 101, "gap_slope_with_log_volume_eV": -2.52, "least_direct_gap_slope_with_log_volume_eV": -0.85, "log_moment_slope_with_log_volume": 0.05, "hydrostatic_bulk_modulus_GPa": 25.1}, "ground_state": {"method": "r²SCAN+rVV10", "program": "dft", "energy_above_hull_meV_per_atom": 0, "band_gap_eV": 0.16, "band_gap_with_spin_orbit_eV": 0.0, "magnetic_order": "ferromagnetic", "kind_of_order_is_decided_in_this_method": false}, "notes_on_the_results": {"notes": ["With 1% less and more volume (steps of 0.01 in ln V), and the shape and atoms relaxed, in the same magnetic order, the pressure changes by +0.26 and −0.25 GPa, which is a bulk modulus of 25.1 GPa. Each 1% of volume changes a by 0.21% and c by 0.59%.", "The r²SCAN+rVV10 gap changes by +24 meV when squeezed and by −27 meV when stretched, so dE/d ln V is −2.52 eV and dE/dP is 100.6 meV per GPa.", "The least direct gap changes by +8 meV when squeezed and by −9 meV when stretched, so its dE/d ln V is −0.85 eV and its dE/dP is 33.9 meV per GPa.", "The integral of the spin density's size, which is 0.13 μB per atom, changes by −0.05% when squeezed and by +0.04% when stretched, so d ln m/d ln V is 0.05. The net moment doesn't change.", "A slope of under 1 eV in the volume is within the method's error, so even its sign is unsure.", "Spin–orbit coupling closes the gap in r²SCAN+rVV10, so these values, which leave it out, may be far off."]}, "run_times": {"this_property": ["r²SCAN+rVV10 relaxation in a fixed cell, 5 runs (16 atoms, 80 k-points, spin-polarised): from 16 s (1 step) to 33 s (3 steps) on 16 vCPUs (AMD EPYC), summing to 1.9 min.", "r²SCAN+rVV10 single point with band energies, 3 runs (16 atoms, 80 k-points, spin-polarised): from 34 s to 45 s (both of those: bands at 48 k-points) on 16 vCPUs (AMD EPYC), summing to 1.9 min.", "Together these used 62 vCPU-minutes."]}}